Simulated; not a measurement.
{"formula": "Tl3BSe3", "space_group": "P2_1/m", "property": "point defect", "of": {"defect": "Tl vacancy", "site": ["Tl", "2e", 0.1921, 0.25, 0.0201]}, "method": {"name": "HSE06 supercell at one k-point, with the atoms held where r²SCAN+rVV10 left them after a search in PBEsol, and corrected for its size", "program": "VASP 6.6.1, with our DFT code for the band gap and the permittivities, and pydefect 0.10.1 for the correction"}, "notes": ["Charges from +1 to −1 were calculated, in a supercell of 56 atoms whose images lie 12.2 Å apart. There, at one mean-value k-point, away from Γ, VASP relaxed seven defect structures with PBEsol, and then, with r²SCAN+rVV10, the best at each charge that the defect held. A relaxation stops, often at its first step in the second functional, once it is predicted to gain under 4 meV more in the first or 8 meV in the second, and that gain is counted. One that runs out of steps may have up to 50 meV left. The size correction (after Kumagai and Oba) uses a static permittivity of 22 to 32 by axis. Of two sites it is on the one that is lowest at a charge of −1, by 0.10 eV in PBEsol. Its other charges were started only there, and on another site its levels may differ.", "A shallow level's depth isn't the hybrid's own, since the model takes its mass and permittivity from the study in r²SCAN.", "The remaining notes are on the crystal's structure and ground state.", "Without spin–orbit coupling, a narrow gap in r²SCAN+rVV10 of a compound of Sb, Te, Hg or Tl can be too wide as well as too narrow.", "With spin–orbit coupling a gap in r²SCAN+rVV10 is usually too narrow, so it needn't be nearer the real one than the gap without."], "values": {"host_band_gap_eV": 1.23, "stable_charges": [0, -1], "transition_levels": [{"charges": "0/-1", "above_valence_band_eV": 0.0, "below_conduction_band_eV": 1.23, "kind": "shallow acceptor"}]}, "structure": {"cell": {"a": 5.546, "b": 10.098, "c": 6.832, "beta": 97.01}, "sites": [["Tl", "2e", 0.1921, 0.25, 0.0201], ["Tl", "4f", 0.2679, 0.5571, 0.6672], ["B", "2e", 0.6071, 0.25, 0.7389], ["Se", "2e", 0.3106, 0.25, 0.5519], ["Se", "4f", 0.2456, 0.5822, 0.1669]], "relaxed_in": "r²SCAN+rVV10", "starting_structure": "a measured one from the Crystallography Open Database"}, "ground_state": {"method": "r²SCAN+rVV10", "program": "our DFT code", "energy_above_hull_meV_per_atom": 0, "magnetic_order": "none"}, "notes_on_the_results": {"notes": ["VASP then ran HSE06 on three of the defect's structures and on the perfect cell, with the atoms held. Those are the states that were stable in r²SCAN or might become so, and the hybrid hasn't tested any other charge. The valence-band top is the perfect cell's highest level, moved by r²SCAN's step from its k-point to the true top, and the gap of 1.2 eV is HSE06's by our DFT code. These values leave out spin–orbit coupling, which narrows the ground state's gap by 0.14 eV.", "As the Fermi level rises through the gap, the defect's charge goes from 0 to −1. (0/−1) is shallow: no deeper state of its hole was found, and a hydrogen-like model with a calculated band mass of 0.48 free-electron masses binds it by under 0.01 eV. No positive state was found to be stable in the gap.", "Counting from the valence-band top, the study from r²SCAN+rVV10's energies, in the same gap, has (0/−1) shallow, under 0.01 eV from the valence-band top by a hydrogen-like model.", "At a charge of −1, its 6 nearest Se (at first 3.10 to 3.61 Å away) move by under 0.05 Å on average, and its 2 nearest B (at first 3.17 to 3.56 Å away) move by under 0.05 Å on average."], "on_the_method": {"known_error": "This sort of defect wasn't checked systematically, but donors' levels deeper than 0.1 eV were 0.3 eV from measured ones on average, and anion vacancies' 0.5 eV."}}, "run_times": {"this_property": ["Our DFT code, r²SCAN single point (14 atoms, 24 k-points): 13 s on 4 vCPUs (AMD EPYC).", "Our DFT code, r²SCAN single point (14 atoms, 108 k-points): 11 s on 16 vCPUs (AMD EPYC).", "Our DFT code, r²SCAN single point with band energies, 3 runs (14 atoms, 24 k-points): from 10 s (bands at 57 k-points) to 13 s (bands at 78 k-points) on 16 vCPUs (AMD EPYC), summing to 33 s.", "Our DFT code, HSE06 single point with band energies (14 atoms, 40 k-points, bands at 5 k-points): 4.2 min on 16 vCPUs (AMD EPYC).", "Our DFT code, r²SCAN single point with band energies (14 atoms, 72 k-points, bands at 4 k-points): 17 s on 4 vCPUs (AMD EPYC).", "Our DFT code, r²SCAN DFPT Γ-point phonons, permittivity and Born charges with their ground state (14 atoms, 60 k-points, further k-points of its own for the field's response): 2.7 min on 16 vCPUs (AMD EPYC).", "pydefect, finite-size charge corrections, 11 runs: 2 to 3 s each on 4 vCPUs, summing to 25 s.", "Its runs, timed or not, include those on the perfect crystal, and the semilocal search for the defect's structures."]}}